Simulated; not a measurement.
{"formula": "SbOF", "space_group": "Pbca", "property": "infrared spectrum", "method": {"name": "r²SCAN+rVV10, from the harmonic vibrations at Γ and the Born charges, with the response to a field in r²SCAN", "program": "dft", "known_error": "In our tests of r²SCAN on 200 measured infrared and Raman lines of 41 crystals, half of the frequencies were within 1.6% and nine in ten within 7%, soft ones worst, but no intensity was compared with a measurement."}, "notes": ["By symmetry, the optical modes are 18Ag + 18B1g + 18B2g + 18B3g, seen in Raman spectra alone; 17B1u + 17B2u + 17B3u, seen in infrared spectra alone; and 18Au, seen in neither.", "Only a few kinds of bond are examined in naming a mode's motion, so it may also stretch others.", "The lines are at their harmonic, transverse frequencies. Stability away from Γ wasn't calculated. Intensities are areas, averaged over directions and for a mole of the formula as it's written. A relative one has the largest as 100, and is null where symmetry forbids the line. Brackets give the direction of the field that is absorbed. Only the main shares of the kinetic energy are given.", "The values leave out spin–orbit coupling.", "The remaining notes are on the crystal's structure and ground state.", "The gap in r²SCAN+rVV10 is typically 20 to 30% too narrow, by our tests."], "structure": {"cell": {"a": 5.447, "b": 12.181, "c": 11.657}, "sites": [["Sb", "8c", 0.1826, 0.2104, 0.1452], ["Sb", "8c", 0.2215, 0.5079, 0.3871], ["O", "8c", 0.0702, 0.0858, 0.0463], ["O", "8c", 0.1276, 0.6247, 0.2631], ["F", "8c", -0.0037, 0.6911, 0.0535], ["F", "8c", -0.0009, 0.091, 0.8031]], "relaxed_in": "r²SCAN+rVV10", "starting_structure": "a calculated one from the Materials Project"}, "values": {"infrared_active_lines": 51, "strongest_line_cm-1": 428, "its_intensity_km_per_mol": 315, "total_intensity_km_per_mol": 1944, "highest_polar_longitudinal_frequency_cm-1": 697, "lines": [{"frequency_cm-1": 25, "symmetry": "B2u (∥ b)", "relative_intensity": 0, "raman_active": false, "kinetic_energy": "Sb 75%"}, {"frequency_cm-1": 41, "symmetry": "B1g", "relative_intensity": null, "raman_active": true, "kinetic_energy": "Sb 74%, F 17%"}, {"frequency_cm-1": 45, "symmetry": "Au", "relative_intensity": null, "raman_active": false, "kinetic_energy": "Sb 84%"}, {"frequency_cm-1": 45, "symmetry": "B3u (∥ a)", "relative_intensity": 0, "raman_active": false, "kinetic_energy": "Sb 79%"}, {"frequency_cm-1": 52, "symmetry": "B1u (∥ c)", "relative_intensity": 0, "raman_active": false, "kinetic_energy": "Sb 75%, F 17%"}, {"frequency_cm-1": 55, "symmetry": "Ag", "relative_intensity": null, "raman_active": true, "kinetic_energy": "Sb 77%"}, {"frequency_cm-1": 58, "symmetry": "Ag", "relative_intensity": null, "raman_active": true, "kinetic_energy": "Sb 82%"}, {"frequency_cm-1": 61, "symmetry": "B1g", "relative_intensity": null, "raman_active": true, "kinetic_energy": "Sb 77%"}, {"frequency_cm-1": 65, "symmetry": "B2g", "relative_intensity": null, "raman_active": true, "kinetic_energy": "Sb 74%"}, {"frequency_cm-1": 66, "symmetry": "B3g", "relative_intensity": null, "raman_active": true, "kinetic_energy": "Sb 57%, F 27%, O 16%"}, {"frequency_cm-1": 68, "symmetry": "Au", "relative_intensity": null, "raman_active": false, "kinetic_energy": "Sb 76%"}, {"frequency_cm-1": 72, "symmetry": "B1u (∥ c)", "relative_intensity": 9, "raman_active": false, "kinetic_energy": "Sb 75%"}, {"frequency_cm-1": 73, "symmetry": "Au", "relative_intensity": null, "raman_active": false, "kinetic_energy": "Sb 65%, F 23%"}, {"frequency_cm-1": 75, "symmetry": "B3g", "relative_intensity": null, "raman_active": true, "kinetic_energy": "Sb 72%, F 18%"}, {"frequency_cm-1": 75, "symmetry": "B2g", "relative_intensity": null, "raman_active": true, "kinetic_energy": "Sb 61%, F 36%"}, {"frequency_cm-1": 77, "symmetry": "B3u (∥ a)", "relative_intensity": 0, "raman_active": false, "kinetic_energy": "F 55%, Sb 38%"}, {"frequency_cm-1": 77, "symmetry": "B2u (∥ b)", "relative_intensity": 3, "raman_active": false, "kinetic_energy": "Sb 65%, F 27%"}, {"frequency_cm-1": 81, "symmetry": "Au", "relative_intensity": null, "raman_active": false, "kinetic_energy": "F 47%, Sb 42%"}, {"frequency_cm-1": 82, "symmetry": "Ag", "relative_intensity": null, "raman_active": true, "kinetic_energy": "Sb 52%, F 44%"}, {"frequency_cm-1": 86, "symmetry": "B1u (∥ c)", "relative_intensity": 1, "raman_active": false, "kinetic_energy": "Sb 60%, F 30%"}, {"frequency_cm-1": 86, "symmetry": "B2u (∥ b)", "relative_intensity": 0, "raman_active": false, "kinetic_energy": "Sb 55%, F 43%"}, {"frequency_cm-1": 87, "symmetry": "B1g", "relative_intensity": null, "raman_active": true, "kinetic_energy": "Sb 51%, F 41%"}, {"frequency_cm-1": 90, "symmetry": "B2g", "relative_intensity": null, "raman_active": true, "kinetic_energy": "Sb 75%"}, {"frequency_cm-1": 93, "symmetry": "B3u (∥ a)", "relative_intensity": 0, "raman_active": false, "kinetic_energy": "Sb 55%, F 30%, O 16%"}, {"frequency_cm-1": 94, "symmetry": "B3g", "relative_intensity": null, "raman_active": true, "kinetic_energy": "Sb 52%, F 40%"}, {"frequency_cm-1": 110, "symmetry": "B2g", "relative_intensity": null, "raman_active": true, "kinetic_energy": "Sb 47%, F 42%"}, {"frequency_cm-1": 111, "symmetry": "B1g", "relative_intensity": null, "raman_active": true, "kinetic_energy": "Sb 61%, F 36%"}, {"frequency_cm-1": 111, "symmetry": "B3u (∥ a)", "relative_intensity": 0, "raman_active": false, "kinetic_energy": "Sb 76%, F 19%"}, {"frequency_cm-1": 113, "symmetry": "Au", "relative_intensity": null, "raman_active": false, "kinetic_energy": "Sb 44%, F 44%"}, {"frequency_cm-1": 117, "symmetry": "Ag", "relative_intensity": null, "raman_active": true, "kinetic_energy": "Sb 72%, F 23%"}, {"frequency_cm-1": 117, "symmetry": "B3g", "relative_intensity": null, "raman_active": true, "kinetic_energy": "Sb 61%, F 34%"}, {"frequency_cm-1": 117, "symmetry": "B2g", "relative_intensity": null, "raman_active": true, "kinetic_energy": "Sb 58%, F 34%"}, {"frequency_cm-1": 122, "symmetry": "B1g", "relative_intensity": null, "raman_active": true, "kinetic_energy": "Sb 53%, F 31%, O 16%"}, {"frequency_cm-1": 123, "symmetry": "B2u (∥ b)", "relative_intensity": 0, "raman_active": false, "kinetic_energy": "F 53%, Sb 32%"}, {"frequency_cm-1": 124, "symmetry": "B1u (∥ c)", "relative_intensity": 1, "raman_active": false, "kinetic_energy": "Sb 74%, F 22%"}, {"frequency_cm-1": 126, "symmetry": "B2u (∥ b)", "relative_intensity": 0, "raman_active": false, "kinetic_energy": "Sb 54%, O 26%, F 20%"}, {"frequency_cm-1": 127, "symmetry": "B3g", "relative_intensity": null, "raman_active": true, "kinetic_energy": "Sb 62%, F 29%"}, {"frequency_cm-1": 128, "symmetry": "Ag", "relative_intensity": null, "raman_active": true, "kinetic_energy": "F 60%, Sb 24%, O 17%"}, {"frequency_cm-1": 135, "symmetry": "B1u (∥ c)", "relative_intensity": 0, "raman_active": false, "kinetic_energy": "F 58%, Sb 24%, O 18%"}, {"frequency_cm-1": 136, "symmetry": "B3u (∥ a)", "relative_intensity": 0, "raman_active": false, "kinetic_energy": "F 42%, O 32%, Sb 27%"}, {"frequency_cm-1": 144, "symmetry": "Au", "relative_intensity": null, "raman_active": false, "kinetic_energy": "Sb 66%, F 30%"}, {"frequency_cm-1": 146, "symmetry": "Ag", "relative_intensity": null, "raman_active": true, "kinetic_energy": "F 60%, Sb 34%"}, {"frequency_cm-1": 148, "symmetry": "B2g", "relative_intensity": null, "raman_active": true, "kinetic_energy": "Sb 67%, F 26%"}, {"frequency_cm-1": 150, "symmetry": "Au", "relative_intensity": null, "raman_active": false, "kinetic_energy": "F 66%, Sb 22%"}, {"frequency_cm-1": 151, "symmetry": "B1g", "relative_intensity": null, "raman_active": true, "kinetic_energy": "F 45%, Sb 41%"}, {"frequency_cm-1": 154, "symmetry": "B3g", "relative_intensity": null, "raman_active": true, "kinetic_energy": "F 63%, Sb 35%"}, {"frequency_cm-1": 154, "symmetry": "B3u (∥ a)", "relative_intensity": 6, "raman_active": false, "kinetic_energy": "F 88%"}, {"frequency_cm-1": 154, "symmetry": "B2u (∥ b)", "relative_intensity": 0, "raman_active": false, "kinetic_energy": "F 79%"}, {"frequency_cm-1": 160, "symmetry": "B3g", "relative_intensity": null, "raman_active": true, "kinetic_energy": "Sb 64%, F 23%"}, {"frequency_cm-1": 161, "symmetry": "Ag", "relative_intensity": null, "raman_active": true, "kinetic_energy": "F 44%, O 31%, Sb 25%"}, {"frequency_cm-1": 166, "symmetry": "B1u (∥ c)", "relative_intensity": 5, "raman_active": false, "kinetic_energy": "F 83%"}, {"frequency_cm-1": 177, "symmetry": "B1u (∥ c)", "relative_intensity": 10, "raman_active": false, "kinetic_energy": "F 78%, Sb 20%"}, {"frequency_cm-1": 177, "symmetry": "B3g", "relative_intensity": null, "raman_active": true, "kinetic_energy": "F 65%, Sb 19%, O 16%"}, {"frequency_cm-1": 178, "symmetry": "B1g", "relative_intensity": null, "raman_active": true, "kinetic_energy": "F 69%, O 22%"}, {"frequency_cm-1": 178, "symmetry": "B3u (∥ a)", "relative_intensity": 0, "raman_active": false, "kinetic_energy": "Sb 55%, F 43%"}, {"frequency_cm-1": 181, "symmetry": "B2g", "relative_intensity": null, "raman_active": true, "kinetic_energy": "F 66%, Sb 26%"}, {"frequency_cm-1": 181, "symmetry": "Au", "relative_intensity": null, "raman_active": false, "kinetic_energy": "F 78%, Sb 21%"}, {"frequency_cm-1": 184, "symmetry": "B1g", "relative_intensity": null, "raman_active": true, "kinetic_energy": "F 64%, Sb 20%, O 16%"}, {"frequency_cm-1": 186, "symmetry": "Ag", "relative_intensity": null, "raman_active": true, "kinetic_energy": "F 64%, Sb 29%"}, {"frequency_cm-1": 188, "symmetry": "B2u (∥ b)", "relative_intensity": 2, "raman_active": false, "kinetic_energy": "F 55%, Sb 40%"}, {"frequency_cm-1": 190, "symmetry": "B2g", "relative_intensity": null, "raman_active": true, "kinetic_energy": "F 79%, Sb 20%"}, {"frequency_cm-1": 196, "symmetry": "B1u (∥ c)", "relative_intensity": 30, "raman_active": false, "kinetic_energy": "F 68%, Sb 27%"}, {"frequency_cm-1": 197, "symmetry": "B3u (∥ a)", "relative_intensity": 1, "raman_active": false, "kinetic_energy": "F 48%, Sb 40%"}, {"frequency_cm-1": 197, "symmetry": "B2u (∥ b)", "relative_intensity": 22, "raman_active": false, "kinetic_energy": "F 81%"}, {"frequency_cm-1": 198, "symmetry": "B3g", "relative_intensity": null, "raman_active": true, "kinetic_energy": "F 60%, Sb 32%"}, {"frequency_cm-1": 198, "symmetry": "Au", "relative_intensity": null, "raman_active": false, "kinetic_energy": "F 60%, Sb 33%"}, {"frequency_cm-1": 200, "symmetry": "Ag", "relative_intensity": null, "raman_active": true, "kinetic_energy": "F 66%, Sb 31%"}, {"frequency_cm-1": 202, "symmetry": "B1g", "relative_intensity": null, "raman_active": true, "kinetic_energy": "Sb 50%, F 36%"}, {"frequency_cm-1": 205, "symmetry": "B2g", "relative_intensity": null, "raman_active": true, "kinetic_energy": "F 68%, Sb 22%"}, {"frequency_cm-1": 210, "symmetry": "Ag", "relative_intensity": null, "raman_active": true, "kinetic_energy": "Sb 56%, O 33%"}, {"frequency_cm-1": 217, "symmetry": "B2u (∥ b)", "relative_intensity": 2, "raman_active": false, "kinetic_energy": "Sb 81%, O 17%"}, {"frequency_cm-1": 221, "symmetry": "B1u (∥ c)", "relative_intensity": 5, "raman_active": false, "kinetic_energy": "Sb 85%"}, {"frequency_cm-1": 221, "symmetry": "Au", "relative_intensity": null, "raman_active": false, "kinetic_energy": "Sb 73%, F 18%"}, {"frequency_cm-1": 225, "symmetry": "B3g", "relative_intensity": null, "raman_active": true, "kinetic_energy": "Sb 69%, F 23%"}, {"frequency_cm-1": 226, "symmetry": "B2g", "relative_intensity": null, "raman_active": true, "kinetic_energy": "Sb 81%"}, {"frequency_cm-1": 227, "symmetry": "B1g", "relative_intensity": null, "raman_active": true, "kinetic_energy": "Sb 70%, F 21%"}, {"frequency_cm-1": 229, "symmetry": "B3u (∥ a)", "relative_intensity": 16, "raman_active": false, "kinetic_energy": "Sb 50%, F 35%, O 15%"}, {"frequency_cm-1": 234, "symmetry": "Ag", "relative_intensity": null, "raman_active": true, "kinetic_energy": "Sb 44%, O 38%, F 18%"}, {"frequency_cm-1": 240, "symmetry": "B1g", "relative_intensity": null, "raman_active": true, "kinetic_energy": "O 44%, F 39%, Sb 17%"}, {"frequency_cm-1": 254, "symmetry": "B2g", "relative_intensity": null, "raman_active": true, "kinetic_energy": "O 65%, F 29%"}, {"frequency_cm-1": 268, "symmetry": "B1u (∥ c)", "relative_intensity": 6, "raman_active": false, "kinetic_energy": "O 65%, F 25%"}, {"frequency_cm-1": 273, "symmetry": "B3u (∥ a)", "relative_intensity": 8, "raman_active": false, "kinetic_energy": "O 58%, F 29%"}, {"frequency_cm-1": 276, "symmetry": "B3g", "relative_intensity": null, "raman_active": true, "kinetic_energy": "O 56%, F 23%, Sb 21%"}, {"frequency_cm-1": 277, "symmetry": "B2u (∥ b)", "relative_intensity": 2, "raman_active": false, "kinetic_energy": "O 60%, F 28%"}, {"frequency_cm-1": 279, "symmetry": "Au", "relative_intensity": null, "raman_active": false, "kinetic_energy": "O 74%"}, {"frequency_cm-1": 292, "symmetry": "B2g", "relative_intensity": null, "raman_active": true, "kinetic_energy": "O 68%, Sb 23%"}, {"frequency_cm-1": 295, "symmetry": "Ag", "relative_intensity": null, "raman_active": true, "kinetic_energy": "O 56%, Sb 26%, F 18%"}, {"frequency_cm-1": 295, "symmetry": "B1g", "relative_intensity": null, "raman_active": true, "kinetic_energy": "O 61%, Sb 24%", "motion": "stretches Sb–O"}, {"frequency_cm-1": 298, "symmetry": "B3g", "relative_intensity": null, "raman_active": true, "kinetic_energy": "O 66%, F 20%"}, {"frequency_cm-1": 301, "symmetry": "B1u (∥ c)", "relative_intensity": 12, "raman_active": false, "kinetic_energy": "O 70%, Sb 18%"}, {"frequency_cm-1": 301, "symmetry": "B2u (∥ b)", "relative_intensity": 15, "raman_active": false, "kinetic_energy": "O 53%, F 33%", "motion": "stretches Sb–O"}, {"frequency_cm-1": 304, "symmetry": "Au", "relative_intensity": null, "raman_active": false, "kinetic_energy": "O 59%, F 25%, Sb 16%"}, {"frequency_cm-1": 311, "symmetry": "B3u (∥ a)", "relative_intensity": 71, "raman_active": false, "kinetic_energy": "O 44%, Sb 32%, F 24%"}, {"frequency_cm-1": 332, "symmetry": "B2u (∥ b)", "relative_intensity": 13, "raman_active": false, "kinetic_energy": "O 60%, Sb 28%"}, {"frequency_cm-1": 345, "symmetry": "B1g", "relative_intensity": null, "raman_active": true, "kinetic_energy": "O 64%, Sb 20%, F 17%"}, {"frequency_cm-1": 347, "symmetry": "Ag", "relative_intensity": null, "raman_active": true, "kinetic_energy": "O 72%"}, {"frequency_cm-1": 355, "symmetry": "B3u (∥ a)", "relative_intensity": 15, "raman_active": false, "kinetic_energy": "O 60%, F 29%"}, {"frequency_cm-1": 362, "symmetry": "B2g", "relative_intensity": null, "raman_active": true, "kinetic_energy": "F 74%, O 16%", "motion": "stretches Sb–F"}, {"frequency_cm-1": 363, "symmetry": "B1u (∥ c)", "relative_intensity": 33, "raman_active": false, "kinetic_energy": "F 76%", "motion": "stretches Sb–F"}, {"frequency_cm-1": 367, "symmetry": "Au", "relative_intensity": null, "raman_active": false, "kinetic_energy": "F 83%", "motion": "stretches Sb–F"}, {"frequency_cm-1": 371, "symmetry": "B3g", "relative_intensity": null, "raman_active": true, "kinetic_energy": "F 83%", "motion": "stretches Sb–F"}, {"frequency_cm-1": 383, "symmetry": "Ag", "relative_intensity": null, "raman_active": true, "kinetic_energy": "F 69%, O 23%", "motion": "stretches Sb–F"}, {"frequency_cm-1": 389, "symmetry": "B3u (∥ a)", "relative_intensity": 0, "raman_active": false, "kinetic_energy": "F 48%, O 47%"}, {"frequency_cm-1": 392, "symmetry": "B2u (∥ b)", "relative_intensity": 0, "raman_active": false, "kinetic_energy": "O 53%, F 43%", "motion": "stretches Sb–O and Sb–F"}, {"frequency_cm-1": 401, "symmetry": "B1g", "relative_intensity": null, "raman_active": true, "kinetic_energy": "F 62%, O 31%", "motion": "stretches Sb–F"}, {"frequency_cm-1": 428, "symmetry": "B1u (∥ c)", "relative_intensity": 100, "raman_active": false, "kinetic_energy": "O 87%", "motion": "stretches Sb–O"}, {"frequency_cm-1": 428, "symmetry": "Au", "relative_intensity": null, "raman_active": false, "kinetic_energy": "O 88%", "motion": "stretches Sb–O"}, {"frequency_cm-1": 453, "symmetry": "B3g", "relative_intensity": null, "raman_active": true, "kinetic_energy": "O 72%, F 24%", "motion": "stretches Sb–O"}, {"frequency_cm-1": 460, "symmetry": "B2g", "relative_intensity": null, "raman_active": true, "kinetic_energy": "O 72%, F 24%", "motion": "stretches Sb–O"}, {"frequency_cm-1": 474, "symmetry": "B1u (∥ c)", "relative_intensity": 37, "raman_active": false, "kinetic_energy": "F 53%, O 38%", "motion": "stretches Sb–F and Sb–O"}, {"frequency_cm-1": 478, "symmetry": "B3u (∥ a)", "relative_intensity": 0, "raman_active": false, "kinetic_energy": "F 47%, O 41%", "motion": "stretches Sb–O and Sb–F"}, {"frequency_cm-1": 481, "symmetry": "Au", "relative_intensity": null, "raman_active": false, "kinetic_energy": "O 46%, F 45%", "motion": "stretches Sb–F and Sb–O"}, {"frequency_cm-1": 488, "symmetry": "B2u (∥ b)", "relative_intensity": 49, "raman_active": false, "kinetic_energy": "F 77%", "motion": "stretches Sb–F"}, {"frequency_cm-1": 491, "symmetry": "B3g", "relative_intensity": null, "raman_active": true, "kinetic_energy": "F 55%, O 32%", "motion": "stretches Sb–F and Sb–O"}, {"frequency_cm-1": 492, "symmetry": "Au", "relative_intensity": null, "raman_active": false, "kinetic_energy": "O 53%, F 38%", "motion": "stretches Sb–O and Sb–F"}, {"frequency_cm-1": 492, "symmetry": "Ag", "relative_intensity": null, "raman_active": true, "kinetic_energy": "F 79%", "motion": "stretches Sb–F"}, {"frequency_cm-1": 496, "symmetry": "B1u (∥ c)", "relative_intensity": 0, "raman_active": false, "kinetic_energy": "O 61%, F 31%", "motion": "stretches Sb–O"}, {"frequency_cm-1": 498, "symmetry": "B2g", "relative_intensity": null, "raman_active": true, "kinetic_energy": "F 62%, O 25%", "motion": "stretches Sb–F"}, {"frequency_cm-1": 511, "symmetry": "B1g", "relative_intensity": null, "raman_active": true, "kinetic_energy": "F 86%", "motion": "stretches Sb–F"}, {"frequency_cm-1": 522, "symmetry": "B3u (∥ a)", "relative_intensity": 67, "raman_active": false, "kinetic_energy": "O 63%, F 28%", "motion": "stretches Sb–O"}, {"frequency_cm-1": 527, "symmetry": "B2u (∥ b)", "relative_intensity": 0, "raman_active": false, "kinetic_energy": "O 80%", "motion": "stretches Sb–O"}, {"frequency_cm-1": 529, "symmetry": "Ag", "relative_intensity": null, "raman_active": true, "kinetic_energy": "O 88%", "motion": "stretches Sb–O"}, {"frequency_cm-1": 535, "symmetry": "B1g", "relative_intensity": null, "raman_active": true, "kinetic_energy": "O 91%", "motion": "stretches Sb–O"}, {"frequency_cm-1": 542, "symmetry": "B2g", "relative_intensity": null, "raman_active": true, "kinetic_energy": "O 87%", "motion": "stretches Sb–O"}, {"frequency_cm-1": 549, "symmetry": "B3g", "relative_intensity": null, "raman_active": true, "kinetic_energy": "O 88%", "motion": "stretches Sb–O"}, {"frequency_cm-1": 600, "symmetry": "B2u (∥ b)", "relative_intensity": 32, "raman_active": false, "kinetic_energy": "O 82%", "motion": "stretches Sb–O"}, {"frequency_cm-1": 602, "symmetry": "B3u (∥ a)", "relative_intensity": 4, "raman_active": false, "kinetic_energy": "O 83%", "motion": "stretches Sb–O"}, {"frequency_cm-1": 605, "symmetry": "B1u (∥ c)", "relative_intensity": 0, "raman_active": false, "kinetic_energy": "O 85%", "motion": "stretches Sb–O"}, {"frequency_cm-1": 609, "symmetry": "Au", "relative_intensity": null, "raman_active": false, "kinetic_energy": "O 88%", "motion": "stretches Sb–O"}, {"frequency_cm-1": 621, "symmetry": "Ag", "relative_intensity": null, "raman_active": true, "kinetic_energy": "O 96%", "motion": "stretches Sb–O"}, {"frequency_cm-1": 624, "symmetry": "B1g", "relative_intensity": null, "raman_active": true, "kinetic_energy": "O 94%", "motion": "stretches Sb–O"}, {"frequency_cm-1": 658, "symmetry": "B2g", "relative_intensity": null, "raman_active": true, "kinetic_energy": "O 90%", "motion": "stretches Sb–O"}, {"frequency_cm-1": 661, "symmetry": "B2u (∥ b)", "relative_intensity": 22, "raman_active": false, "kinetic_energy": "O 93%", "motion": "stretches Sb–O"}, {"frequency_cm-1": 680, "symmetry": "B1u (∥ c)", "relative_intensity": 11, "raman_active": false, "kinetic_energy": "O 95%", "motion": "stretches Sb–O"}, {"frequency_cm-1": 682, "symmetry": "B3g", "relative_intensity": null, "raman_active": true, "kinetic_energy": "O 87%", "motion": "stretches Sb–O"}, {"frequency_cm-1": 684, "symmetry": "Au", "relative_intensity": null, "raman_active": false, "kinetic_energy": "O 96%", "motion": "stretches Sb–O"}, {"frequency_cm-1": 685, "symmetry": "B3u (∥ a)", "relative_intensity": 1, "raman_active": false, "kinetic_energy": "O 92%", "motion": "stretches Sb–O"}, {"frequency_cm-1": 698, "symmetry": "Ag", "relative_intensity": null, "raman_active": true, "kinetic_energy": "O 94%", "motion": "stretches Sb–O"}, {"frequency_cm-1": 704, "symmetry": "B2g", "relative_intensity": null, "raman_active": true, "kinetic_energy": "O 94%", "motion": "stretches Sb–O"}, {"frequency_cm-1": 706, "symmetry": "B3g", "relative_intensity": null, "raman_active": true, "kinetic_energy": "O 97%", "motion": "stretches Sb–O"}, {"frequency_cm-1": 723, "symmetry": "B1g", "relative_intensity": null, "raman_active": true, "kinetic_energy": "O 92%", "motion": "stretches Sb–O"}]}, "ground_state": {"method": "r²SCAN+rVV10", "program": "dft", "energy_above_hull_meV_per_atom": 0, "magnetic_order": "none"}, "notes_on_the_results": {"notes": ["The Born charges, as means over directions and each element's atoms, are 3.73 for Sb, −2.27 for O and −1.45 for F. A line's dipole needn't follow from the mean Born charges, since their principal values run from 2.95 to 4.79 for Sb, from −3.80 to −0.74 for O and from −2.55 to −0.71 for F."]}, "run_times": {"this_property": ["r²SCAN+rVV10 finite-difference Γ-point phonons with their ground state (48 atoms, 12 k-points): 7.2 min on 16 vCPUs (Intel Xeon).", "r²SCAN DFPT permittivity and Born charges with their ground state (48 atoms, 12 k-points, further k-points of its own for the field's response): 2.7 min on 4 vCPUs (AMD EPYC 9R45).", "Together these used 2.1 vCPU-hours."]}}